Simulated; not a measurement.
{"formula": "TlAgBaI4", "space_group": "P2_1/m", "property": "Bader charges", "method": {"name": "r²SCAN+rVV10, with Bader's analysis of the density", "program": "our DFT code", "known_error": "In our tests on over 100 crystals, our DFT code's and VASP's mean charges of an element differed by 0.01 e in the median, and by about 0.3 e at most, in perchlorates, where our DFT code's match a calculation with all the electrons."}, "notes": ["A Bader charge is not an oxidation state: in a salt it's usually smaller, and in an alloy it also counts how the atoms share the space.", "Our own script averages the atoms' charges, and gives any maximum of the density on a bond between two like atoms of a non-metal or metalloid to those atoms.", "The values leave out spin–orbit coupling.", "The remaining notes are on the crystal's structure and ground state.", "r²SCAN+rVV10 puts Cu's and Ag's filled d levels too high, so such a compound's gap is typically 1 to 2 eV too narrow, and can close.", "With spin–orbit coupling a gap in r²SCAN+rVV10 is usually too narrow, so it needn't be nearer the real one than the gap without."], "values": {"mean_charges_e": {"Tl": 0.64, "Ag": 0.26, "Ba": 1.51, "I": -0.6}, "mean_basin_volumes_Å3": {"Tl": 33.3, "Ag": 23.8, "Ba": 29.3, "I": 48.0}}, "structure": {"cell": {"a": 7.791, "b": 7.953, "c": 9.453, "beta": 108.06}, "sites": [["Tl", "2e", 0.2249, 0.25, 0.052], ["Ag", "2e", 0.7564, 0.25, 0.6926], ["Ba", "2e", 0.2397, 0.25, 0.5621], ["I", "2e", 0.5661, 0.25, 0.387], ["I", "2e", 0.5718, 0.25, 0.8996], ["I", "4f", 0.0177, 0.5113, 0.7449]], "relaxed_in": "r²SCAN+rVV10", "starting_structure": "a calculated one from the Alexandria database"}, "ground_state": {"method": "r²SCAN+rVV10", "program": "our DFT code", "energy_above_hull_meV_per_atom": 43, "magnetic_order": "none"}, "run_times": {"this_property": ["Our DFT code, r²SCAN+rVV10 single point with Bader charges (14 atoms, 72 k-points): 19 s on 16 vCPUs (Intel Xeon)."]}}